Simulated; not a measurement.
{"formula": "Ba2GdAmO6", "space_group": "Fm-3m", "property": "electric field gradients and quadrupole couplings", "method": {"name": "r²SCAN", "program": "dft", "known_error": "In our tests on 74 crystals, none a known magnet or with a U, 83 quadrupole couplings lay typically 10% from the measured ones, but small ones can be far off, and in four salts with nearly degenerate d orbitals Fe's Mössbauer splittings were mostly 1.6 to 3 times too large."}, "notes": ["The gradients are for atoms at rest. Vzz is the tensor's principal value of largest size. A coupling is the size of eQVzz/h, for the isotope's tabulated quadrupole moment Q (Stone, IAEA, INDC(NDS)-0833, 2021).", "Spin–orbit coupling is left out, which can move the gradients at and beside Gd and Am. In our tests it moved some heavy elements' by next to nothing, and Bi's in Bi₂Se₃ by over half.", "The gradient at Gd is less sure than the known error says: in our tests on three metals, Gd's was 0.4 to 1.6 times the measured one.", "The remaining notes are on the crystal's structure and ground state.", "Nearly all the compounds of Am from which the hull is built are copies of like elements' compounds, so a missing competing phase is likelier than usual.", "A partly filled 5f shell has several states in r²SCAN, and a calculation can end in one that is up to 0.1 eV per atom above the lowest, with another gap and another ranking of the magnetic orders. In our tests against measurement, r²SCAN bound trivalent americium too weakly, by about 0.8 eV for each Am atom, and tetravalent by 0.4. So it can make americium divalent where it really isn't.", "r²SCAN puts the filled 5f levels of americium too high and the empty ones too low, so the real gap may be much wider than r²SCAN's, as it was by 1.5 to 2 eV in our tests of three dioxides.", "With spin–orbit coupling a gap in r²SCAN is usually too narrow, so it needn't be nearer the real one than the gap without.", "r²SCAN can choose the wrong magnetic order, or give one to a crystal that really has none."], "caution": "The crystal's structure or ground state is in some doubt; see the notes after the results.", "structure": {"cell": {"a": 8.731}, "sites": [["Ba", "8c", 0.25, 0.25, 0.25], ["Gd", "4a", 0, 0, 0], ["Am", "4b", 0.5, 0.5, 0.5], ["O", "24e", 0.2575, 0, 0]], "relaxed_in": "r²SCAN", "starting_structure": "a guess, made by putting other elements into another crystal's structure, with its cell estimated from like compounds, by learned potentials and a fit to DFT's volumes"}, "values": {"sites": {"Ba": {"Vzz_1e21_V_per_m2": 0.013, "asymmetry": 0.0, "isotope": "137Ba", "quadrupole_coupling_size_MHz": 0.077, "highest_NQR_line_MHz": 0.038}, "Gd": {"Vzz_1e21_V_per_m2": -0.014, "asymmetry": 0.0, "isotope": "155Gd", "quadrupole_coupling_size_MHz": 0.427, "highest_NQR_line_MHz": 0.213}, "Am": {"Vzz_1e21_V_per_m2": null}, "O": {"Vzz_1e21_V_per_m2": 1.6, "asymmetry": 0.0, "Vzz_axis": "along ⟨100⟩ (along its bonds to Am and Gd)", "isotope": "17O", "quadrupole_coupling_size_MHz": 0.99, "highest_NQR_line_MHz": 0.297}}}, "ground_state": {"method": "r²SCAN", "program": "dft", "energy_above_hull_meV_per_atom": 0, "magnetic_order": "antiferromagnetic"}, "notes_on_the_results": {"notes": ["In 10²¹ V/m², Vzz comes out as −0.02 (asymmetry 0.00) at Am. That isn't given as a value, since the f shell may be partly filled, and this calculation can't be relied on for which of its orbitals are filled.", "Among the atoms of O, Vzz lies along 6 different directions.", "By Löwdin's projections, O's p orbital along the axis of Vzz holds 1.55 electrons, and the two across it 1.66 each on average. These counts move charge from anions to cations, so they compare only between sites with like neighbours, and to about 0.03 electron. In our tests an imbalance of under 0.2 electron followed the gradient poorly.", "The gradients are those of the magnetic state, whose order, uneven filling of the orbitals or slight distortion can give a site a gradient or an asymmetry that the structure's symmetry forbids. Where it makes a site's atoms differ, the largest is given. Vzz runs from −0.01 to +0.01 at Ba. An NQR line leaves out the hyperfine field of that order, which would split it.", "The remaining notes are on the crystal's structure and ground state.", "The ground state's moments on americium are the spins alone, without the orbital moments that spin–orbit coupling brings. The real moments on americium, and their order, may be quite different, or they may vanish."]}, "run_times": {"this_property": ["r²SCAN single point with electric field gradients (20 atoms, 108 k-points, spin-polarised): 12 s on 16 vCPUs (AMD EPYC).", "r²SCAN single point (20 atoms, 108 k-points, spin-polarised): 27 s on 16 vCPUs (Intel Xeon).", "Together these used 10 vCPU-minutes."]}}